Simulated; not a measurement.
{"formula": "BaGaSbF", "space_group": "P4/nmm", "property": "band gap", "method": {"name": "HSE06, without phonons or spin–orbit coupling, but for the values that name the coupling", "program": "dft", "known_error": "In our tests HSE06 closed several narrow gaps, of up to 0.3 eV, and an optical one of 0.75 eV. A zero can also be false where the real crystal has a lower symmetry."}, "notes": ["The calculation keeps the crystal's symmetry, so it could miss a gap that needs orbitals or charges to order, or atoms to pair."], "values": {"band_gap_eV": 0.0, "band_gap_with_spin_orbit_eV": 0.0}, "structure": {"origin_choice": 2, "cell": {"a": 4.839, "c": 8.3}, "sites": [["Ba", "2c", 0.25, 0.25, 0.3567], ["Ga", "2a", 0.75, 0.25, 0], ["Sb", "2c", 0.25, 0.25, 0.8366], ["F", "2b", 0.75, 0.25, 0.5]], "relaxed_in": "r²SCAN+rVV10", "starting_structure": "a calculated one from the Alexandria database"}, "ground_state": {"method": "r²SCAN+rVV10", "program": "dft", "energy_above_hull_meV_per_atom": 59, "band_gap_eV": 0.0, "band_gap_with_spin_orbit_eV": 0.0, "magnetic_order": "none"}, "notes_on_the_results": {"notes": ["When HSE06 is made self-consistent with spin–orbit coupling, there is still no gap."]}, "run_times": {"this_property": ["HSE06 single point with band energies (8 atoms, 72 k-points, bands at 5 k-points): 12 s on 16 vCPUs (AMD EPYC).", "r²SCAN+SOC single point with band energies (8 atoms, 128 k-points, with a search for the band edges over many further k-points): 10 s on 16 vCPUs (AMD EPYC).", "HSE06+SOC single point with band energies (8 atoms, 72 k-points, bands at 3 k-points): 3.1 min on 16 vCPUs (AMD EPYC).", "r²SCAN single point, 2 runs (8 atoms): 8 s (75 k-points) and 13 s (432 k-points) on 4 vCPUs.", "r²SCAN single point with band energies (8 atoms, 216 k-points, bands at 115 k-points): 32 s on 4 vCPUs (Intel Xeon).", "Together these used 59 vCPU-minutes."]}}